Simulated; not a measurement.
{"formula": "Co4Nb2O9", "space_group": "P-3c1", "property": "the electronic and static permittivities, Born charges and optical vibrations at Γ", "method": {"name": "the dielectric response, starting from the crystal as relaxed in r²SCAN+D4", "program": "our DFT code", "run_in": "r²SCAN+D4, with PBEsol+U's ε∞", "by_quantity": ["birefringence: PBEsol+U, on the structure from r²SCAN+D4, of the electrons alone, at long wavelengths; in size", "electronic permittivity: PBEsol+U, on the structure from r²SCAN+D4", "refractive index: PBEsol+U, on the structure from r²SCAN+D4, of the electrons alone, at long wavelengths"], "in_general": "Perturbation theory gives the electronic permittivity and, except in most magnets, the Born charges. Where it can't take the ground state's functional, another stands in. Harmonic vibrations give the ions' part. Against measurements, r²SCAN's electronic permittivity was typically 5% off (HSE06's 2%), at worst 31% high or 66% low, and the top frequency 3%. Across 120 crystals, r²SCAN's static permittivity was typically 4% off below 20, and 21% above. Our DFT code gives the electrons' response and force constants. A repeat uses VASP. Our own scripts take slopes where runs give only forces or Berry phases, impose symmetry and sum rules, find the modes, and apply Gonze and Lee's formulas."}, "caution": "Some of these results are doubtful; see the notes after them.", "values": {"electronic_permittivity": "6.24 (in PBEsol+U, on the structure from r²SCAN+D4)", "static_permittivity": 20.7, "refractive_index": "2.497 (in PBEsol+U, on the structure from r²SCAN+D4)", "birefringence": "0.115 (in PBEsol+U, on the structure from r²SCAN+D4)", "lowest_optical_vibration_at_Γ_in_cm⁻¹": "47 (in r²SCAN+D4)", "highest_vibration_at_Γ_without_the_longitudinal_shift_in_cm⁻¹": "760 (in r²SCAN+D4)", "highest_vibration_at_Γ_with_the_longitudinal_shift_in_cm⁻¹": 760}, "structure": {"cell": {"a": 5.13, "c": 14.066}, "sites": [["Co", "4d", "1/3", "2/3", 0.0149], ["Co", "4d", "1/3", "2/3", 0.3075], ["Nb", "4c", 0, 0, 0.1418], ["O", "6f", 0.2916, 0, 0.25], ["O", "12g", 0.0212, 0.3441, 0.9164]], "relaxed_in": "r²SCAN+D4", "starting_structure": "a measured one from the Crystallography Open Database"}, "notes_on_the_results": {"notes": ["Our DFT code calculated the vibrations at Γ and the Born charges in r²SCAN+D4, from the forces and the Berry phases with atoms moved, for the relaxed crystal, in its magnetic order and averaged over that order's domains. Perturbation theory here doesn't take that functional with spin, so the electronic permittivity is PBEsol+U's, on the same structure. HSE06 gave no electronic permittivity. One of its runs stopped before its end. So PBEsol stood in, with a U of 3.32 eV on Co. In our tests PBEsol+U's value was 8 to 34% above HSE06's in seven magnets, so it doesn't compare well with another crystal's in HSE06.", "Electronic permittivity ε∞, with the ions held: 6.43 in the plane of a and b and 5.86 along c, with a mean of 6.24. Well below the gap and above the vibrations, the mean gives a refractive index of 2.497, and the birefringence is 0.115, with the lower index for a field along c.", "Born charges in e, as means over directions: Co1 +2.43, Co2 +2.09, Nb +6.56, O1 −2.56 (principal values −3.24, −2.82 and −1.62), O2 −2.41 (principal values −4.08, −1.81 and −1.35).", "Static permittivity, with the ions free and the cell held: 20.4 in the plane of a and b and 21.1 along c, with a mean of 20.7. Of the 14.4 that the ions add to the mean, 3.30 comes from the vibration at 251 cm⁻¹ (kinetic energy 74% O and 25% Nb), 1.60 from that at 256 cm⁻¹ (65% O and 30% Co) and 1.24 from that at 366 cm⁻¹ (87% O and 11% Co). The lowest vibration that adds 0.1 or more is at 47 cm⁻¹ (44% Nb, 36% Co and 20% O), and adds 0.98. The polar vibrations' mean frequency, weighted by what each adds and taken over inverse squares, is 150 cm⁻¹.", "Optical vibrations at Γ, without the longitudinal shift, run from 47 to 760 cm⁻¹, and number 87. The lowest one's kinetic energy is 44% Nb, 36% Co and 20% O, and the highest one's 95% O. With the field that a long polar wave brings, the polar vibrations reach 741 cm⁻¹ at most, so the highest frequency is still the 760 of one that isn't polar.", "For comparison, the crystal was relaxed again and calculated wholly in PBEsol, with a U of 3.32 eV on Co, without dispersion forces. Its volume there is 0.7% larger. That gives a mean electronic permittivity of 6.14 and a static one of 20.6, with the lowest vibration at 49 cm⁻¹."], "on_the_method": {"caveats": ["Our DFT code calculated the vibrations at Γ and the Born charges in r²SCAN+D4, from the forces and the Berry phases with atoms moved, for the relaxed crystal, in its magnetic order and averaged over that order's domains. Perturbation theory here doesn't take that functional with spin, so the electronic permittivity is PBEsol+U's, on the same structure. HSE06 gave no electronic permittivity. One of its runs stopped before its end. So PBEsol stood in, with a U of 3.32 eV on Co. In our tests PBEsol+U's value was 8 to 34% above HSE06's in seven magnets, so it doesn't compare well with another crystal's in HSE06."]}}, "run_times": {"this_calculation": ["Our DFT code, r²SCAN+D4 finite-difference Γ-point phonons with their ground state (60 atoms, 36 k-points, spin-polarised): 4.9 h on 16 vCPUs (AMD EPYC).", "Our DFT code, r²SCAN+D4 single point with Berry-phase polarisation, 46 runs (60 atoms, 120 k-points, spin-polarised): 17 to 88 min each on 32 vCPUs, summing to 23 h.", "Our DFT code, r²SCAN+D4 single point with Berry-phase polarisation, with its SCF unconverged, 2 runs (60 atoms, 120 k-points, spin-polarised): 17 to 19 min each on 32 vCPUs (AMD EPYC).", "Our DFT code, HSE06 single point (60 atoms, 16 k-points, spin-polarised): 3.0 min on 16 vCPUs (AMD EPYC).", "Our DFT code, HSE06 DFPT permittivity and Born charges with their ground state, unfinished (60 atoms, 16 k-points, spin-polarised): 20 h on 32 vCPUs (Intel Xeon).", "Our DFT code, PBEsol+U single point, 4 runs (60 atoms, spin-polarised): from 17 s (16 k-points) to 1.8 min (60 k-points) on 16 vCPUs, summing to 3.0 min.", "Our DFT code, PBEsol+U search for the lowest filling of the orbitals (60 atoms, 6 k-points, spin-polarised, light settings): 4.2 min on 16 vCPUs (Intel Xeon).", "Our DFT code, PBEsol+U single point with band energies, 6 runs (60 atoms, 60 k-points, spin-polarised): from 36 s (bands at 15 k-points) to 5.5 min (bands at 21 k-points) on 16 vCPUs, summing to 15 min.", "Our DFT code, PBEsol+U DFPT permittivity and Born charges with their ground state (60 atoms, 24 k-points, 64-point k-mesh for the field's response in a reduced basis, spin-polarised): 14 min on 32 vCPUs (AMD EPYC).", "Our DFT code, PBEsol+U relaxation (60 atoms, 16 k-points, spin-polarised, 6 steps): 41 s on 16 vCPUs (AMD EPYC).", "Our DFT code, PBEsol+U DFPT Γ-point phonons, permittivity and Born charges with their ground state (60 atoms, 24 k-points, 64-point k-mesh for the field's response in a reduced basis, spin-polarised): 5.0 h on 32 vCPUs (AMD EPYC).", "Together these used 1650 vCPU-hours."]}}